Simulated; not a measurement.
{"series": "Guests put into the same voids of amorphous Ta₄N₅, in which only the guest changes", "guest": "W", "host": "amorphous Ta₄N₅", "what": "One extra W atom, put in turn into each cell's roomiest void and the roomiest that lies 4.5 Å or more from that, and the lowest way that was found out of the place in which it comes to rest. That can be the site of a host atom, which it has pushed away. These are single hops, often uphill or with neighbours moving too, and not a path across the film.", "method": "Plane-wave PAW DFT in our DFT code, in neutral cells at the host's own lattice, with a Gaussian smearing of 0.1 eV and no vibrational terms. r²SCAN relaxed the atoms to about 0.025 eV/Å, and ran climbing-image elastic bands to 0.06, at the one k-point (¼, ¼, ¼) and without the program's default test that a top has only one unstable direction. Its energies are single points with a search for lower electronic states, on a shifted 2×2×2 mesh, with a smooth cutoff centred on 510 eV, and are extrapolated to no smearing. PBEsol and RPBE have the same structures, scaled to the host's volume in that functional, with no relaxation or search of their own, so a very low barrier can come out negative. They start from r²SCAN's state, or for a foreign guest from V to Ni afresh, with a moment on it.", "search": "The learned potential PET-MAD-S 1.6 let the guest fall, up to six times, to any lower state that it found within 2 Å or behind a barrier under 0.3 eV. It then pulled it in up to 16 directions until it rested in a well 2 Å or more away, and relaxed up to six of those paths. r²SCAN ran up to four of the lowest. From r²SCAN's start, another learned potential then made bands to up to 32 points around the guest, and r²SCAN ran up to three of the lowest. Where r²SCAN met a lower start, both searches proposed again from there, for up to six rounds in all. r²SCAN's lowest band from the last start that moves the guest 1.8 Å or more is given, with any that ends in a well preferred.", "definitions": "The solution energy is the cell's with the guest, less the host's and that of an atom of the guest's element. Where the host relaxed to a lower state once the guest was taken out, that state is the reference (host_settled_by_eV). The barrier is the path's top over its start, and the top over the element is the sum of those two. Any settling of the glass along the path counts in its top and end. An element's reference is its crystal, relaxed in each functional: body-centred cubic W. A rate is (kT/h) exp(−barrier/kT), with that prefactor assumed, for a guest that is already at the start. It ignores the hop back, and so is no rate of diffusion. Neighbours lie within 0.45 Å of the sum of the two covalent radii. Charges and volumes are Bader's, and are null where the program warned of unstable basins at or beside the guest, and for Be, whose charges proved erratic. Moments are Hirshfeld's, and in a host that is otherwise no magnet a small one on the cell alone may be an artefact. atoms_near lists those within 3.6 Å of the guest, by their x, y and z from it in Å. band is at the one k-point, and gives each image's distance of the guest from its start in Å, and its energy in eV. Of the other bands, an unfinished one was usually stopped as too high, so its top is no saddle, and one to no well ends under 0.05 eV below its top. band's_warnings are the program's own codes. estimated_change_at_a_relaxed_volume_eV comes from the pressures and the bulk modulus, and isn't included in any value.", "lab_check": "This missed its check. It rests on three loose measurements of Cu's activation energy, with a mark of 25% on average. The last probably includes the energy of solution, and our mean top over the element is 58% under it. We found no value that we could use for amorphous Ta–N, Ta–Si–N, Ti–Si–N, W–N or a carbide. In 32 scored cases in metallic glasses the same barrier was on average 53% off, and too low in all. So these single hops' barriers and rates shouldn't be taken for those of long-range diffusion. No solution energy was checked.", "known_errors": "Sites differ, so in nitrides and carbides a case's mean solution energy has a standard error of about 0.24 eV (34% of its typical size), and its mean barrier one of 0.23 eV (18%). In other hosts those are 0.16 eV (26%) and 0.18 eV (16%). A missed path leaves a barrier too high, and a missed site leaves a solution energy too high and usually its barrier too low. A settling of the glass that no run exposed counts as binding, and leaves a solution energy too low. The later rounds of the search lowered the first round's top by over 0.1 eV in 161 of 791 voids. In 5% of hops the motion across the top is chiefly the host's, so the barrier of the guest's own step may differ. In 15 cases, a search twice as hard from another seed moved 90 solution energies by a mean of 0.24 eV (31% of their mean size): 22 down and 14 up by over 0.1 eV, and at worst by 2.0. It moved 88 barriers by a mean of 0.29 eV (22% of their mean size): 22 down and 24 up by over 0.1 eV, and at worst by 2.5. It moved those 15 cases' mean barriers by a mean of 0.16 eV (12% of their mean size). Going from the one k-point to the mesh moved 1309 barriers of voids and vacancies by a mean of 0.05 eV (5% of their mean size), and a 3×3×3 mesh then moved 16 voids' barriers by a mean of 0.02 eV (1% of their mean size). VASP's r²SCAN, on the same structures, differed from 23 barriers by a mean of 0.005 eV (0.5% of their mean size). The test of a top's order left 13 voids' barriers unchanged, 12 of them in metallic glasses. Three more, in trial cells of nitrides, gave no comparison, as the repeat found a lower start. No larger cell was tried.", "the_host": {"cells": "3 periodic cells with no surface, chosen from four or five for a low energy and no strong Bragg peak, though so small a cell can be partly ordered or demixed. Learned potentials quenched them from the melt (NEP89, under 1 GPa, at about 600 K/ps), with springs to keep hot anions from pairing. The learned PET-MAD-S 1.6 annealed each briefly and kept whichever of 330 or more local disturbances, swaps of unlike atoms among them, lowered it, and r²SCAN relaxed it to about zero stress. Such a glass can still settle further, and a deposited film can be more porous, less pure or crystalline.", "atoms_in_a_cell": {"N": 65, "Ta": 52}, "in_r²SCAN_without_spin": {"density_g_cm3": 12.26, "one_cell's_rough_bulk_modulus_GPa": 240, "states_at_the_Fermi_level_per_eV_and_atom": 0.22, "mean_Bader_charges_e": {"N": -1.66, "Ta": 2.08}}}, "over_the_voids": {"solution_energy_eV": {"count": 6, "r²SCAN's_range": [1.1], "r²SCAN's_standard_error": 0.13, "methods'_agreement_beyond_0.05_eV": {"on_each_member's_sign": {"agree": 6, "disagree": 0}, "on_each_pair's_order": {"agree": 8, "disagree": 5}}}, "barrier_eV": {"count": 6, "r²SCAN's_standard_error": 0.26, "methods'_agreement_beyond_0.05_eV": {"on_each_member's_sign": {"agree": 6, "disagree": 0}, "on_each_pair's_order": {"agree": 12, "disagree": 1}}}, "top_over_the_element_eV": {"count": 6, "r²SCAN's_range": [3.93], "r²SCAN's_standard_error": 0.19, "methods'_agreement_beyond_0.05_eV": {"on_each_member's_sign": {"agree": 6, "disagree": 0}, "on_each_pair's_order": {"agree": 11, "disagree": 3, "too_close_to_tell": 1}}}}, "voids": [{"cell": 1, "barrier_eV": {"PBEsol": 0.71, "RPBE": 0.59}, "end_over_start_eV": {"PBEsol": -0.05, "RPBE": 0.04}, "log10_of_the_hop's_rate_per_s": {"100 °C": {"r²SCAN": 3.8, "PBEsol": 3.3, "RPBE": 4.9, "spread": 1.6}, "400 °C": {"r²SCAN": 8.1, "PBEsol": 7.9, "RPBE": 8.7, "spread": 0.8}}, "in_r²SCAN": {"start's_distance_from_the_void_Å": 0.3, "at_the_start": {"neighbours": {"N": {"count": 7, "shortest_Å": 2.03, "mean_Å": 2.25}, "Ta": {"count": 10, "shortest_Å": 2.81, "mean_Å": 3.12}}, "charge_e": 1.68, "volume_Å³": 11.8, "moment_μB": 0.0}, "host_atoms_displaced_over_1_Å_at_the_start": {}, "rise_in_the_cell's_pressure_on_insertion_GPa": 1.22, "estimated_change_at_a_relaxed_volume_eV": {"solution_energy": -0.03, "barrier": -0.03}, "at_the_top": {"neighbours": {"N": {"count": 5, "shortest_Å": 2.15, "mean_Å": 2.16}, "Ta": {"count": 9, "shortest_Å": 2.67, "mean_Å": 3.05}}, "charge_e": 1.26, "volume_Å³": 13.4, "moment_μB": 0.0}, "moving_most_across_the_top": "N, 2.2 Å from the guest", "at_the_end": {"neighbours": {"N": {"count": 5, "shortest_Å": 2.06, "mean_Å": 2.17}, "Ta": {"count": 8, "shortest_Å": 2.51, "mean_Å": 3.08}}, "charge_e": 1.27, "volume_Å³": 14.0, "moment_μB": 0.0}, "jump_Å": 2.1, "neighbours_left_behind": 8, "other_atoms_that_moved_over_1_Å": ["N 1.3", "Ta 1.0"], "band": [[0.0, 0.0], [0.2, 0.25], [0.6, 0.68], [0.8, 0.31], [0.9, -0.02], [1.1, -0.01], [1.4, 0.07], [1.8, 0.06], [2.1, -0.08]], "other_bands'_tops_eV": ["0.94 (unfinished)", "1.08 (unfinished)", "3.24 (unfinished)"], "moved_with_spin": false, "rise_in_the_cell's_pressure_from_start_to_top_GPa": 0.48}}, {"cell": 1, "solution_energy_eV": {"r²SCAN": 1.2, "PBEsol": 0.64, "RPBE": 1.21}, "end_over_start_eV": {"PBEsol": 1.26, "RPBE": 1.07}, "log10_of_the_hop's_rate_per_s": {"100 °C": {"r²SCAN": -14.6, "PBEsol": -17.4, "RPBE": -11.3, "spread": 6.1}, "400 °C": {"r²SCAN": -2.1, "PBEsol": -3.6, "RPBE": -0.3, "spread": 3.3}}, "in_r²SCAN": {"start's_distance_from_the_void_Å": 1.4, "at_the_start": {"neighbours": {"N": {"count": 5, "shortest_Å": 1.98, "mean_Å": 2.08}, "Ta": {"count": 8, "shortest_Å": 2.72, "mean_Å": 3.03}}, "charge_e": 1.42, "volume_Å³": 13.8, "moment_μB": 0.0, "atoms_near": "N -1.14 -1.36 -0.86; N 1.24 -1.33 0.81; N 0.38 1.00 1.83; N -1.23 1.63 -0.60; N 1.69 1.32 -0.44; Ta 0.36 2.64 0.55; Ta -2.62 0.60 0.54; Ta 0.69 -2.59 -0.71; Ta 2.43 0.33 1.37; Ta -0.71 -0.51 2.90; Ta -2.33 -2.35 0.46; Ta -1.34 1.46 -2.72; N 2.51 -1.48 -1.86; Ta 2.92 0.50 -1.84; N -2.31 0.90 2.52; N -0.63 -3.40 0.82"}, "host_atoms_displaced_over_1_Å_at_the_start": {}, "rise_in_the_cell's_pressure_on_insertion_GPa": 1.67, "estimated_change_at_a_relaxed_volume_eV": {"solution_energy": -0.05, "barrier": -0.15}, "at_the_top": {"neighbours": {"N": {"count": 5, "shortest_Å": 2.07, "mean_Å": 2.21}, "Ta": {"count": 6, "shortest_Å": 2.63, "mean_Å": 3.0}}, "charge_e": 1.17, "volume_Å³": 14.6, "moment_μB": 0.0}, "moving_most_across_the_top": "N, 2.5 Å from the guest", "at_the_end": {"neighbours": {"N": {"count": 4, "shortest_Å": 1.96, "mean_Å": 2.02}, "Ta": {"count": 9, "shortest_Å": 2.77, "mean_Å": 3.21}}, "charge_e": 1.28, "volume_Å³": 16.7, "moment_μB": 0.0}, "jump_Å": 2.21, "neighbours_left_behind": 7, "other_atoms_that_moved_over_1_Å": ["Ta 1.5", "Ta 1.4", "N 1.3", "N 1.1", "Ta 1.0"], "band": [[0.0, 0.0], [0.1, 0.01], [0.1, 0.54], [0.8, 1.55], [1.2, 1.61], [1.3, 1.77], [1.5, 1.88], [1.5, 1.67], [1.4, 1.32], [1.8, 1.47], [2.2, 1.15]], "other_bands'_tops_eV": ["1.50 (to no well)", "1.50 (to no well)", "2.49 (unfinished)", "3.14 (unfinished)"], "moved_with_spin": false, "rise_in_the_cell's_pressure_from_start_to_top_GPa": 1.7}}, {"cell": 2, "doubts": ["Some of these results are doubtful; see the notes after them."], "solution_energy_eV": {"r²SCAN": 1.46, "PBEsol": 0.81, "RPBE": 1.46}, "barrier_eV": {"r²SCAN": 1.83, "PBEsol": 1.71, "RPBE": 1.58}, "top_over_the_element_eV": {"r²SCAN": 3.29, "PBEsol": 2.52, "RPBE": 3.04}, "end_over_start_eV": {"r²SCAN": 0.9, "PBEsol": 0.81, "RPBE": 0.53}, "log10_of_the_hop's_rate_per_s": {"100 °C": {"r²SCAN": -11.8, "PBEsol": -10.2, "RPBE": -8.5, "spread": 3.3}, "400 °C": {"r²SCAN": -0.6, "PBEsol": 0.4, "RPBE": 1.3, "spread": 1.9}}, "host_settled_by_eV": {"r²SCAN": 0.7}, "in_r²SCAN": {"start's_distance_from_the_void_Å": 0.5, "at_the_start": {"neighbours": {"N": {"count": 4, "shortest_Å": 2.14, "mean_Å": 2.22}, "Ta": {"count": 9, "shortest_Å": 2.68, "mean_Å": 3.03}}, "charge_e": 0.65, "volume_Å³": 16.6, "moment_μB": 0.0}, "host_atoms_displaced_over_1_Å_at_the_start": {"Ta": 1}, "rise_in_the_cell's_pressure_on_insertion_GPa": 0.66, "estimated_change_at_a_relaxed_volume_eV": {"solution_energy": 0.0, "barrier": -0.02}, "at_the_top": {"neighbours": {"N": {"count": 4, "shortest_Å": 1.89, "mean_Å": 2.18}, "Ta": {"count": 8, "shortest_Å": 2.65, "mean_Å": 3.08}}, "charge_e": 1.06, "volume_Å³": 15.9, "moment_μB": 0.0}, "moving_most_across_the_top": "the guest", "at_the_end": {"neighbours": {"N": {"count": 5, "shortest_Å": 1.87, "mean_Å": 2.06}, "Ta": {"count": 6, "shortest_Å": 2.59, "mean_Å": 2.83}}, "charge_e": 1.5, "volume_Å³": 12.1, "moment_μB": 0.0}, "jump_Å": 2.23, "neighbours_left_behind": 7, "other_atoms_that_moved_over_1_Å": [], "band": [[0.0, 0.0], [0.4, 0.34], [0.7, 1.67], [0.7, 1.41], [0.4, 1.65], [0.7, 1.72], [1.0, 1.16], [1.2, 1.89], [1.8, 1.6], [2.3, 1.05], [2.2, 0.99]], "other_bands'_tops_eV": ["2.52", "2.67 (unfinished)", "2.80 (unfinished)", "2.89 (unfinished)", "3.27 (unfinished)", "3.39 (unfinished)"], "moved_with_spin": false, "rise_in_the_cell's_pressure_from_start_to_top_GPa": 0.84}, "notes_on_the_results": {"doubts": ["The host settled by 0.7 eV around this guest, so its cell is no longer quite the one that other guests met."]}}, {"cell": 2, "solution_energy_eV": {"r²SCAN": 1.44, "PBEsol": 0.72, "RPBE": 1.49}, "barrier_eV": {"PBEsol": 2.39, "RPBE": 2.41}, "top_over_the_element_eV": {"r²SCAN": 3.93, "PBEsol": 3.11, "RPBE": 3.9}, "end_over_start_eV": {"PBEsol": 0.96, "RPBE": 0.9}, "log10_of_the_hop's_rate_per_s": {"100 °C": {"r²SCAN": -20.8, "PBEsol": -19.4, "RPBE": -19.6, "spread": 1.4}, "400 °C": {"r²SCAN": -5.5, "PBEsol": -4.7, "RPBE": -4.9, "spread": 0.8}}, "in_r²SCAN": {"start's_distance_from_the_void_Å": 0.9, "at_the_start": {"neighbours": {"N": {"count": 4, "shortest_Å": 2.12, "mean_Å": 2.16}, "Ta": {"count": 9, "shortest_Å": 2.77, "mean_Å": 2.99}}, "charge_e": 0.56, "volume_Å³": 17.4, "moment_μB": 0.0}, "host_atoms_displaced_over_1_Å_at_the_start": {"N": 1, "Ta": 1}, "rise_in_the_cell's_pressure_on_insertion_GPa": 1.34, "estimated_change_at_a_relaxed_volume_eV": {"solution_energy": -0.03, "barrier": 0.03}, "at_the_top": {"neighbours": {"N": {"count": 3, "shortest_Å": 2.09, "mean_Å": 2.17}, "Ta": {"count": 8, "shortest_Å": 2.64, "mean_Å": 3.09}}, "charge_e": 0.72, "volume_Å³": 17.3, "moment_μB": 0.0}, "moving_most_across_the_top": "the guest", "at_the_end": {"neighbours": {"N": {"count": 4, "shortest_Å": 2.07, "mean_Å": 2.12}, "Ta": {"count": 8, "shortest_Å": 2.69, "mean_Å": 3.02}}, "charge_e": null, "moment_μB": 0.0}, "jump_Å": 2.53, "neighbours_left_behind": 8, "other_atoms_that_moved_over_1_Å": [], "band": [[0.0, 0.0], [0.1, 1.38], [0.4, 1.39], [0.8, 2.24], [0.9, 1.09], [1.2, 2.38], [1.5, 2.04], [2.4, 1.74], [2.5, 1.37], [2.5, 1.43], [2.5, 1.12]], "other_bands'_tops_eV": ["2.43", "2.43", "4.45 (unfinished)", "5.02 (unfinished)"], "moved_with_spin": false, "rise_in_the_cell's_pressure_from_start_to_top_GPa": -1.1}}, {"cell": 3, "solution_energy_eV": {"r²SCAN": 1.1, "PBEsol": 0.92, "RPBE": 1.27}, "barrier_eV": {"r²SCAN": 1.94, "PBEsol": 1.66, "RPBE": 1.75}, "top_over_the_element_eV": {"r²SCAN": 3.04, "PBEsol": 2.58, "RPBE": 3.02}, "end_over_start_eV": {"r²SCAN": 1.09, "RPBE": 0.96}, "log10_of_the_hop's_rate_per_s": {"100 °C": {"r²SCAN": -13.3, "PBEsol": -9.5, "RPBE": -10.8, "spread": 3.8}, "400 °C": {"r²SCAN": -1.4, "PBEsol": 0.7, "RPBE": 0.0, "spread": 2.1}}, "in_r²SCAN": {"start's_distance_from_the_void_Å": 1.2, "at_the_start": {"neighbours": {"N": {"count": 3, "shortest_Å": 2.09, "mean_Å": 2.1}, "Ta": {"count": 9, "shortest_Å": 2.79, "mean_Å": 3.03}}, "charge_e": 0.62, "volume_Å³": 17.4, "moment_μB": 0.0}, "host_atoms_displaced_over_1_Å_at_the_start": {"N": 2, "Ta": 1}, "rise_in_the_cell's_pressure_on_insertion_GPa": 1.78, "estimated_change_at_a_relaxed_volume_eV": {"solution_energy": -0.06, "barrier": -0.04}, "at_the_top": {"neighbours": {"N": {"count": 4, "shortest_Å": 2.09, "mean_Å": 2.25}, "Ta": {"count": 7, "shortest_Å": 2.54, "mean_Å": 2.87}}, "charge_e": 0.63, "volume_Å³": 16.5, "moment_μB": 0.0}, "moving_most_across_the_top": "the guest", "at_the_end": {"neighbours": {"N": {"count": 5, "shortest_Å": 2.08, "mean_Å": 2.22}, "Ta": {"count": 8, "shortest_Å": 2.69, "mean_Å": 2.93}}, "charge_e": 0.99, "volume_Å³": 14.6, "moment_μB": 0.0}, "jump_Å": 3.02, "neighbours_left_behind": 8, "other_atoms_that_moved_over_1_Å": ["N 1.4"], "band": [[0.0, 0.0], [0.7, 0.98], [1.3, 1.05], [1.4, 0.92], [1.4, 1.09], [1.6, 1.47], [2.1, 1.96], [2.4, 1.82], [2.8, 1.21], [3.0, 1.01]], "other_bands'_tops_eV": ["2.03", "2.05", "2.03 (to no well)", "2.15 (unfinished)", "2.62 (unfinished)", "4.30 (unfinished)"], "moved_with_spin": false, "rise_in_the_cell's_pressure_from_start_to_top_GPa": 0.51}}, {"cell": 3, "solution_energy_eV": {"r²SCAN": 1.37, "PBEsol": 0.8, "RPBE": 1.44}, "barrier_eV": {"r²SCAN": 2.36, "PBEsol": 2.39, "RPBE": 1.93}, "top_over_the_element_eV": {"r²SCAN": 3.73, "PBEsol": 3.19, "RPBE": 3.37}, "end_over_start_eV": {"r²SCAN": 1.72, "PBEsol": 1.82, "RPBE": 1.3}, "log10_of_the_hop's_rate_per_s": {"100 °C": {"r²SCAN": -19.0, "PBEsol": -19.4, "RPBE": -13.2, "spread": 6.2}, "400 °C": {"r²SCAN": -4.5, "PBEsol": -4.8, "RPBE": -1.3, "spread": 3.5}}, "in_r²SCAN": {"start's_distance_from_the_void_Å": 1.1, "at_the_start": {"neighbours": {"N": {"count": 6, "shortest_Å": 2.03, "mean_Å": 2.17}, "Ta": {"count": 8, "shortest_Å": 2.72, "mean_Å": 3.11}}, "charge_e": 1.68, "volume_Å³": 12.1, "moment_μB": 0.0}, "host_atoms_displaced_over_1_Å_at_the_start": {"N": 1}, "rise_in_the_cell's_pressure_on_insertion_GPa": 0.56, "estimated_change_at_a_relaxed_volume_eV": {"solution_energy": -0.01, "barrier": -0.05}, "at_the_top": {"neighbours": {"N": {"count": 5, "shortest_Å": 1.96, "mean_Å": 2.24}, "Ta": {"count": 7, "shortest_Å": 2.52, "mean_Å": 2.94}}, "charge_e": 1.19, "volume_Å³": 14.7, "moment_μB": 0.0}, "moving_most_across_the_top": "N, 2.1 Å from the guest", "at_the_end": {"neighbours": {"N": {"count": 4, "shortest_Å": 1.95, "mean_Å": 2.11}, "Ta": {"count": 7, "shortest_Å": 2.66, "mean_Å": 2.93}}, "charge_e": 1.0, "volume_Å³": 15.4, "moment_μB": 0.0}, "jump_Å": 2.11, "neighbours_left_behind": 7, "other_atoms_that_moved_over_1_Å": ["Ta 1.1"], "band": [[0.0, 0.0], [0.5, 0.79], [1.0, 1.22], [1.2, 1.37], [1.3, 1.53], [1.3, 1.49], [1.6, 1.98], [1.9, 2.32], [2.1, 2.04], [2.1, 1.95], [2.1, 1.64]], "other_bands'_tops_eV": ["0.80 (to no well)", "0.80 (to no well)", "2.00 (to no well)", "2.48 (unfinished)"], "moved_with_spin": false, "rise_in_the_cell's_pressure_from_start_to_top_GPa": 1.12}}], "run_times": ["a search for paths on the learned potential PET-MAD-S 1.6 (118 atoms): 8,466 s on 16 vCPUs (AMD EPYC).", "r²SCAN relaxations and elastic bands in our DFT code, for a guest in a void, 18 runs (118 atoms): 48 to 245 s each on one H200.", "searches for saddles and their ends with a learned potential, and not DFT, 9 runs (118 atoms): 70 to 223 s each on one shared H100.", "searches for lower electronic states, and single points in r²SCAN, PBEsol and RPBE, in our DFT code, 8 runs (117 to 118 atoms): 42 to 125 s each on one H200.", "a search for paths on the learned potential PET-MAD-S 1.6, 3 runs (118 atoms): 1,606 to 3,127 s each on 4 vCPUs (AMD EPYC).", "r²SCAN relaxation of an element's crystal in our DFT code (1 atoms): 9 s on 8 vCPUs (AMD EPYC).", "PBEsol relaxation of an element's crystal in our DFT code (1 atoms): 7 s on 8 vCPUs (AMD EPYC).", "RPBE relaxation of an element's crystal in our DFT code (1 atoms): 8 s on 8 vCPUs (AMD EPYC).", "searches for lower electronic states, and single points in r²SCAN, PBEsol and RPBE, in our DFT code, 2 runs (117 atoms): 46 to 49 s each on one H100."]}